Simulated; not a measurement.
{"formula": "TiN", "space_group": "R3m", "property": "orbital make-up of the electronic states", "method": {"name": "r²SCAN, with Löwdin's projections of the states", "program": "our DFT code", "known_error": "In our tests on 61 crystals, our DFT code and VASP agreed within 0.05 eV on a centre and 1 point on a share nine times in ten, but another choice of orbitals often changes a share by 10 to 60% of itself, and typically moves a centre by 0.1 eV, or by 0.3 for an early metal's d and 0.7 for a metal's p."}, "notes": ["Our DFT code projects the states on free atoms' orbitals, made orthogonal by Löwdin's method, and our own script averages over energy, so counts and shares are approximate.", "A shell's centre is the mean energy of the middle 80% of its filled states, over all its element's atoms, and its marks are the means around their 10% and 90% points. Its count includes its share of the bonds, so a formally empty shell has one too.", "What a shell has below the lowest energy that is counted, as in the 2s bands of N, O and F, is left out, so its count can be short.", "Energies are from the Fermi level, and states are counted down to −12 eV. A shell may have gaps between its marks, so its centre is a mean and needn't be a level. Weight in a distant band can pull a mark far out, and the centre too.", "Densities of states are of both spins, and are converged to about 5%, except beside narrow peaks and in dips. Those at the Fermi level are averaged over about 0.1 eV, so beside a steep edge they take in its tail.", "The rest of the states lies in shells that aren't named, such as most elements' outer s, or in no orbital, as between the atoms. Most metals' empty p shells aren't projected on, so their neighbours' counts and shares take in part of that weight."], "caution": "The crystal's structure or ground state is in some doubt; see the notes after the results.", "values": {"filled_shells": {"Ti 3d": {"electrons_per_atom": 2.5, "centre_eV": -3.69, "lower_mark_eV": -6.6, "upper_mark_eV": -0.7}, "N 2p": {"electrons_per_atom": 4.2, "centre_eV": -5.07, "lower_mark_eV": -6.9, "upper_mark_eV": -3.3}}, "states_at_the_fermi_level_per_eV_per_atom": 0.17, "mean_states_per_eV_per_atom_in_ranges_from_the_fermi_level": {"−1.5 to 0 eV": 0.29, "−0.3 to 0 eV": 0.13, "0 to 0.3 eV": 0.26, "0 to 1.5 eV": 0.56}, "shares_at_the_fermi_level_percent": {"Ti 3d": 89, "N 2p": 9, "the rest": 3}, "states_at_the_fermi_level_per_eV_per_atom_of_its_element": {"Ti 3d": 0.31, "N 2p": 0.03}}, "structure": {"cell": {"a": 2.945, "c": 15.333}, "sites": [["Ti", "3a", 0, 0, 0], ["Ti", "3a", 0, 0, 0.1763], ["N", "3a", 0, 0, 0.419], ["N", "3a", 0, 0, 0.5917]], "relaxed_in": "r²SCAN", "starting_structure": "a calculated one from the Alexandria database"}, "ground_state": {"method": "r²SCAN", "program": "our DFT code", "energy_above_hull_meV_per_atom": 105, "magnetic_order": "none"}, "notes_on_the_results": {"notes": ["Within 1.5 eV of the Fermi level the density of states, per eV and atom and averaged over about 0.1 eV, is highest (0.88) at +1.00 eV. Within 1.5 eV of the Fermi level it is lowest (0.12) at −0.15 eV.", "The remaining notes are on the crystal's structure and ground state.", "The crystal lies 105 meV per atom above another structure of this formula, a measured one (COD 1100036) in space group Fm-3m.", "The ground state's bands, in r²SCAN, touch or overlap only slightly, and that functional can close a real gap."]}, "run_times": {"this_property": ["Our DFT code, r²SCAN single point with density of states (4 atoms, 14×14×14 k-mesh, 26×26×26 k-mesh for the density of states): 15 s on 16 vCPUs (AMD EPYC)."]}}